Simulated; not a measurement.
{"formula": "V5Mn3", "space_group": "P4/mmm", "property": "optical response and colour of a metal", "method": {"name": "r²SCAN", "program": "dft", "known_error": "In our tests on 21 metals, its reflectance near 633 nm missed the measured one by 4 percentage points in the median, but by 19 to 28 in copper, TiN and AuAl₂, and in an earlier test by 38 in VN."}, "notes": ["The spectrum is that of independent particles, without local fields or spin–orbit coupling. The free electrons' damping isn't calculated, but taken as 0.1 eV. The transitions between bands are smeared by 0.1 eV, and their lifetimes, which would smooth peaks and dips, are left out.", "A reflectance is a flat surface's at normal incidence, and the colour is that of its mirror reflection in daylight. They and ε are means over polarisations. The film is free-standing and has that mean ε, and the sunlight is AM1.5G. The sphere is far smaller than the wavelength, and a value for a range is a mean over photon energy. The dip is the lowest clear local minimum from 390 to 750 nm, and its place is only rough.", "These are the figures of the magnetic order that is given, and can change much with that order. The plasma energy and colour can be far off if the moments are false.", "The lowest plasmon is taken as the first energy at which ε₁ rises through zero with an ε₂ under 2, or under 5 if that zero is sharp. The strongest peak of energy loss can lie far higher. Over 8 eV ε₁ often grazes zero, so the plasmon can be many eV wide, and another zero could have counted. Its energy hasn't been tested against measurement.", "The remaining notes are on the crystal's structure and ground state.", "r²SCAN can give a metal moments that are too large, or that the real one lacks, and can choose the wrong order.", "r²SCAN's large moments on V made several metals' volumes over 5% too large in our tests."], "structure": {"cell": {"a": 2.924, "c": 11.818}, "sites": [["V", "1a", 0, 0, 0], ["V", "2g", 0, 0, 0.2469], ["V", "2h", 0.5, 0.5, 0.378], ["Mn", "1b", 0, 0, 0.5], ["Mn", "2h", 0.5, 0.5, 0.1243]], "relaxed_in": "r²SCAN", "starting_structure": "a calculated one from the Open Quantum Materials Database"}, "values": {"unscreened_plasma_energy_of_free_electrons_eV": 4.28, "least_unscreened_plasma_energy_over_polarisations_eV": 3.06, "polarisation_of_plasmon_and_onset": "across c", "lowest_plasmon_eV": 10.3, "interband_onset_eV": null, "reflectance_percent": {"450 nm": 54, "550 nm": 55, "633 nm": 55, "650 nm": 55}, "permittivity_at_633_nm": {"ε1": 5.0, "ε2": 26}, "dip_in_reflectance": {"wavelength_nm": 460, "reflectance_percent": 54}, "interband_ε2": {"0.5 eV": 65, "0.75 eV": 53, "1 eV": 50, "1.25 eV": 33, "1.5 eV": 32, "2 eV": 26, "3 eV": 26, "5 eV": 10}, "colour_CIELAB": {"L*": 79, "a*": 0, "b*": 1, "C*": 1}, "sunlight_absorbed_by_an_opaque_piece_percent": 40, "daylight_through_a_10_nm_film_percent": 17, "width_of_hyperbolic_range_eV": 0.0, "absorption_of_a_small_sphere_in_water_um2_per_um3": {"400 to 700 nm": 9.2, "700 to 1350 nm": 4.1}, "mean_interband_ε2_from_800_to_2500_nm": 45}, "ground_state": {"method": "r²SCAN", "program": "dft", "energy_above_hull_meV_per_atom": 13, "magnetic_order": "ferrimagnetic"}, "notes_on_the_results": {"notes": ["The free electrons' plasma energy is 4.28 eV (4.8 across c and 3.1 along c). The plasmon is given for light polarised across c, where the crystal conducts best. That polarisation's ε₁ first rises through zero at 1.62 eV, but with an ε₂ of 26 that is too damped to count as a plasmon. The lowest zero that is sharp, or has little loss, is the plasmon at 10.30 eV.", "Up to 8 eV, the mean ε₂ of the transitions between bands has a local peak of 4.2 at 7.5 eV. For light polarised across c, the ε₂ of the transitions between bands is already over 1 at 0.3 eV, the lowest energy that is looked at, so no onset is given. A clear window, in which it stays under 1 just above the plasmon, is looked for only where the plasmon lies under 5 eV.", "At 633 nm, depending on the polarisation, it reflects 53% across c and 59% along c, a contrast of 6 points.", "The absorption of a small sphere of it in water has no strong, clear peak between 0.5 and 5 eV, but rises to 33 μm² per μm³ by 5 eV. The sphere's plasmon needs ε₁ near −3.5 and a small ε₂.", "From 0.55 eV to 1.62 eV, ε₁ is negative for one polarisation and positive for another, and that is the widest of several such stretches. But to count as hyperbolic it has to be larger in size than ε₂ in both, and no such range is 0.05 eV wide. Within that stretch it comes nearest at 1.18 eV, where ε is −12 + 35i across c and 14 + 38i along c."]}, "run_times": {"this_property": ["r²SCAN single point with independent-particle optics (8 atoms, 864 k-points, 73 empty bands, k·p interpolation between the k-points, spin-polarised): 20 min on 4 vCPUs (AMD EPYC)."]}}